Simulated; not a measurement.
{"series": "Al(CH3CH(CH2)CH3)3Cl* + TiCpCl2* → Al(CH3CH(CH2)CH3)2Cl* + Ti(CH3CH(CH2)CH3)CpCl2* (CH3CH(CH2)CH3 is isobutyl, C4H9) (Cp is cyclopentadienyl, C5H5), on the clean faces of conductors", "what_changes": "the face", "about": "These values are gathered from the members' own records, and the series may have further members that aren't given here. A pair of members is compared in the methods that have both. The methods disagree on it if two put it in opposite orders, each by more than any stated margin, and it's otherwise too close to tell if one is within that margin. Signs are counted likewise. A percentage is null where the mean size is within the margin. Agreement between methods doesn't show that they're right.", "quantities": [{"quantity": "the reaction's energy, in eV", "methods_and_checks": ["Plane-wave PAW DFT. rev-vdW-DF2 made the structures and vibrations, from starts that learned potentials proposed, and r²SCAN+rVV10, optB88-vdW and RPBE are single points on those structures. optB88-vdW is close kin to rev-vdW-DF2, so their agreement shows little, and RPBE has no dispersion, so it binds large fragments too weakly. A star marks what is adsorbed. Each fragment is alone in its cell on a clean face, where a film that grows is crowded and rough. Energies are electronic, with no zero-point energy unless they say so. Against 9 binding energies of H, O and small molecules on Ru, Rh and Ir, derived from measurements, the mean absolute error was 0.33 eV (29% of the mean size) in rev-vdW-DF2, 0.49 (43%) in r²SCAN+rVV10, 0.33 (29%) in optB88-vdW and 0.29 (25%) in RPBE. In rev-vdW-DF2, all of them were too strong. RPBE's error is mostly that of NH₃ and two alkanes, which it binds too weakly or not at all. In rev-vdW-DF2, 7 differences between them of over 0.2 eV (0.61 on average) were 25% off, and 100% had the right sign. So rev-vdW-DF2 missed our pass mark (0.2 eV and 25%, with differences under 50% off and 85% right in sign). Trends between faces are barely tested. No measured case had a halogen, a precursor or a large ligand, or was on Mo or a compound. In all 26 whole reactions that were checked against tabulated enthalpies (of metal halides, carbonyls and RuO₄), all four methods put the way from the gaseous precursor to the film too far uphill, by a mean 1.6 to 1.9 eV a molecule (47% to 57% of the mean size). Their spread doesn't show this error, and how it's shared among the steps is unknown."], "members": [{"member": "Al₃Ti(110)", "note": "TiCpCl2* has a moment in r²SCAN+rVV10 that differs from rev-vdW-DF2's by over 2 μB, so that energy may include the slab's own magnetism. Ti(CH3CH(CH2)CH3)CpCl2* has a ring that lies on the slab, and holds its Ti by only one carbon, so it's well on the way to splitting.", "r²SCAN+rVV10": 0.55, "optB88-vdW": 0.61, "RPBE": 1.07}, {"member": "γ-TiAl(110)", "note": "TiCpCl2* has a moment, but r²SCAN+rVV10 would make the whole slab a magnet. So that method ran without spin, and its energy includes rev-vdW-DF2's change with spin, of -0.02 eV. TiCpCl2* has a moment in RPBE that differs from rev-vdW-DF2's by over 2 μB, so that energy may include the slab's own magnetism.", "rev-vdW-DF2": 0.32, "r²SCAN+rVV10": 0.24, "optB88-vdW": 0.49, "RPBE": 0.82}]}, {"quantity": "the barrier, as the rise from the reactants to the highest of them, the top and the products, in eV"}]}